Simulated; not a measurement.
{"formula": "Ba4OCl6", "space_group": "P6_3mc", "property": "lattice thermal conductivity", "of": {"temperature_K": 300}, "method": {"name": "the phonons' Boltzmann equation with three-phonon, four-phonon and isotope scattering, and wave-like tunnelling between branches, on forces from r²SCAN+rVV10", "program": "The DFT code, phono3py 4.13 and FourPhonon 1.3, with our own scripts for the force constants", "known_error": "In our test of r²SCAN near 300 K on 44 crystals that are bonded in three dimensions, it lay typically 13% above single crystals' measured values and 50% above polycrystals', and one in ten was off by a factor of 2."}, "notes": ["The conductivity is a mean over directions, for the perfect lattice as it is at 0 K, whether or not that survives to this temperature.", "The force constants were fitted to the forces in 64 randomly displaced supercells, with Born charges found by perturbation theory with r²SCAN.", "The strongest bonds set the cubic forces' share, which says little of a loosely held atom.", "The carriers' medians are weighted by the heat that each mode carries, and that of the free path needn't be the product of the other two. These medians follow whichever modes still carry the heat, so more scattering can raise them.", "Branches are counted from the lowest at each wavevector.", "The phonons' mesh has 441 wavevectors, and a listed mode's share of the heat is that of all its equivalent wavevectors together. The modes nearest Γ also stand for the longer waves that the mesh misses, so their shares, and those of the lowest frequencies, depend on the mesh.", "Tunnelling between branches is in the conductivity, and is left out of the shares of the heat and of the medians.", "An element's sites are numbered in the order in which the structure lists them.", "Wavevectors q are in the reciprocal axes of the conventional cell.", "The remaining notes are on the crystal's structure and ground state.", "The gap of a halide in r²SCAN+rVV10 is typically 25 to 35% too narrow, by our tests."], "structure": {"cell": {"a": 9.968, "c": 7.487}, "sites": [["Ba", "2b", "1/3", "2/3", 0], ["Ba", "6c", 0.1955, 0.8045, 0.4349], ["O", "2b", "1/3", "2/3", 0.3333], ["Cl", "6c", 0.1448, 0.8552, 0.0325], ["Cl", "6c", 0.4716, 0.5284, 0.7199]], "relaxed_in": "r²SCAN+rVV10", "starting_structure": "a measured one from the Crystallography Open Database"}, "values": {"conductivity_W_per_m_K": 0.95, "conductivity_by_axis_W_per_m_K": {"a": 0.95, "b": 0.95, "c": 0.94}, "isotopically_pure_conductivity_W_per_m_K": 0.95, "conductivity_in_100_nm_grains_W_per_m_K": 0.75, "conductivity_by_axis_within_one_100_nm_grain_W_per_m_K": {"a": 0.76, "b": 0.76, "c": 0.73}, "frequency_below_which_heat_is_carried_in_100_nm_grains_cm-1": {"50%": 35, "90%": 113}, "percent_of_heat_by_the_lowest_three_branches_in_100_nm_grains": 59, "lattice_thermal_diffusivity_mm2_per_s": 0.7, "isochoric_heat_capacity_MJ_per_m3_K": 1.35, "heat_carriers": {"median_free_path_nm": 20, "median_speed_km_per_s": 1.6, "median_lifetime_ps": 10, "percent_of_heat_capacity_that_carries_half_the_heat": 0.69}, "frequency_below_which_heat_is_carried_cm-1": {"50%": 26, "90%": 92}, "percent_of_heat_by_frequency_cm-1": {"0 to 20": 29, "20 to 40": 39, "40 to 60": 11, "60 to 80": 8, "80 to 100": 4, "100 to 120": 1, "120 to 140": 1, "140 to 160": 1, "160 to 180": 1, "over 180": 5}, "percent_of_heat_by_branch": {"1": 23, "2": 18, "3": 27, "4": 3, "5": 2, "6": 2, "7 to 66": 25}, "modes_that_carry_the_most_heat": [{"branch": 3, "at": "q = (1/7, 0, 1/9)", "equivalent_wavevectors": 12, "frequency_cm-1": 26, "speed_km_per_s": 3.3, "lifetime_ps": 18, "percent_of_heat": 7.1}, {"branch": 3, "at": "q = (1/7, 0, 0)", "equivalent_wavevectors": 6, "frequency_cm-1": 21, "speed_km_per_s": 3.7, "lifetime_ps": 25, "percent_of_heat": 7.1}, {"branch": 1, "at": "q = (1/7, 0, 1/9)", "equivalent_wavevectors": 12, "frequency_cm-1": 13, "speed_km_per_s": 1.7, "lifetime_ps": 46, "percent_of_heat": 4.5}, {"branch": 3, "at": "q = (0, 0, 1/9)", "equivalent_wavevectors": 2, "frequency_cm-1": 16, "speed_km_per_s": 3.2, "lifetime_ps": 61, "percent_of_heat": 4.0}, {"branch": 1, "at": "q = (1/7, 0, 0)", "equivalent_wavevectors": 6, "frequency_cm-1": 10, "speed_km_per_s": 1.8, "lifetime_ps": 58, "percent_of_heat": 3.7}, {"branch": 2, "at": "q = (1/7, 0, 1/9)", "equivalent_wavevectors": 12, "frequency_cm-1": 13, "speed_km_per_s": 1.7, "lifetime_ps": 25, "percent_of_heat": 2.6}, {"branch": 2, "at": "q = (1/7, 0, 0)", "equivalent_wavevectors": 6, "frequency_cm-1": 10, "speed_km_per_s": 1.8, "lifetime_ps": 35, "percent_of_heat": 2.3}, {"branch": 3, "at": "q = (1/7, 1/7, 1/9)", "equivalent_wavevectors": 12, "frequency_cm-1": 37, "speed_km_per_s": 2.7, "lifetime_ps": 7.8, "percent_of_heat": 1.7}], "heat_capacity_weighted_anharmonic_linewidth_percent_of_frequency": 3.2, "cubic_forces_at_classical_thermal_displacements_percent_of_harmonic": 21, "four_phonon_percent_of_heat_carrying_phonons_scattering": 10, "tunnelling_percent_of_conductivity": 18}, "ground_state": {"method": "r²SCAN+rVV10", "program": "dft", "energy_above_hull_meV_per_atom": 0, "magnetic_order": "none"}, "notes_on_the_results": {"notes": ["The conductivity would be 9% higher without four-phonon scattering, and unchanged in the relaxation-time approximation.", "Our own correction for the longest sound waves, which phono3py's mesh samples poorly, gives 12% of the conductivity.", "The grains' walls are taken to scatter every phonon. The conductivity in grains includes 0.17 W/(m K) of tunnelling, which was calculated again with the walls' scattering added to the modes' widths. The values by axis within one grain include tunnelling.", "Tunnelling isn't calculated again for the mean values without four-phonon scattering and with one isotope of each element, but is held at 0.17 W/(m K).", "By the fitted force constants, the lowest optical mode at Γ is 46 cm⁻¹, moving the atoms mostly perpendicular to c, with 77% of its kinetic energy on Ba (63% on Ba1 and 14% on Ba2) and 23% on Cl (12% on Cl1 and 11% on Cl2); and the lowest mode of the waves that double the cell, at M, is 28 cm⁻¹, moving the atoms mostly along c, with 72% of its kinetic energy on Ba (51% on Ba2 and 21% on Ba1) and 26% on Cl (13% on Cl2 and 13% on Cl1). Under 40 cm⁻¹ the fit can be off by tens of cm⁻¹, and can hide a weak instability. A mode can be low because its atoms are heavy, so these shares needn't show which atom is held most loosely.", "A separate calculation of its harmonic spectrum, by frozen waves, found no imaginary mode at its own wavevectors."]}, "run_times": {"this_property": ["Drawing of randomly displaced supercells: 2 s on 4 vCPUs (AMD EPYC).", "r²SCAN+rVV10 single point, 68 runs: from 10 s (66 atoms, 2 k-points) to 32 s (110 atoms, 4 k-points) on 16 vCPUs (AMD EPYC), summing to 18 min.", "r²SCAN DFPT permittivity and Born charges with their ground state (22 atoms, 3×3×3 k-mesh, further k-points of its own for the field's response): 21 s on 16 vCPUs (AMD EPYC).", "phono3py and FourPhonon, phonon Boltzmann transport with three-phonon scattering and randomly sampled four-phonon processes, after a fit of force constants to given forces (22 atoms, 441 three-phonon q-points): 4.5 min on 16 vCPUs (Intel Xeon).", "Together these used 6.2 vCPU-hours."]}}